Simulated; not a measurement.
{"title": "the first reaction of F₂ near the Ge–Si back bond of (*Si)₂(*SiH)GeH, on Si(100)-(2×1), with one H on each dimer atom", "sort": "an etchant's first reaction at a bond", "process": "chemical etching, by neutral molecules or atoms in a vacuum, with no ions, light or solvent", "equation": "the surface + F₂(g) → F (on a further Si45 and a further Si54) + F (on its neighbour Si48), with the surface's Si45–Si54 parted", "notation": "A star marks an atom that is bound to the rest of the solid, a dot a dangling bond, and (g) one molecule or atom in the gas.", "surface": "Si(100)-(2×1), with one H on each dimer atom. Ge took the place of the reacting Si atom.", "molecules": ["F₂, fluorine"], "method": {"slab": "The slab was cut from the bulk crystal, with 7 atomic layers and an H-capped back. The lowest 2 layers and their H are held. For this record DFT relaxed all but the 32 held atoms of the slab's 80 (GeSi₅₅H₂₄), in a periodic cell of 10.87 by 10.87 Å at 90° (1.18 nm²) that is 25 Å high.", "dft": "Plane-wave PAW DFT, with a cutoff of 570 eV (around which the plane waves fade out), a 2×2 mesh of k-points shifted from Γ by 0.5 and 0.5 of a step, Gaussian smearing of 0.01 eV and a dipole correction. Each gas is one molecule in a box, at the same cutoff. Structures were converged on r²SCAN+rVV10's own forces, to 0.03 eV/Å unless a doubt says otherwise, by our optimiser, in which a learned potential only chooses the next point. Each energy is then a single point with a search for lower electronic states, magnetic ones included. The values in HSE06-D3(BJ), rev-vdW-DF2, RPBE and ωB97M-V are such single points on r²SCAN+rVV10's structures, and not those methods' own minima or saddles. RPBE has no dispersion term, so can put a state that dispersion binds, as it does a large adsorbed molecule, far too high.", "search": "Paths were searched with the potential PET-MAD (PET-MAD-S 1.6, learned from r²SCAN without spin), with D3(BJ) added. From 5 choices of reacting atoms it relaxed 80 poses with the bonds half made, tried to climb from 16 of them to saddles, and drove the bonds from 10 other starts, and found 10 paths, repeats included. The choices were of these sorts: end on; side on. One of the lowest paths was then tried in DFT. A lower path, or another reaction altogether, may exist. Any barrier between the gas and the path's start wasn't searched for in DFT. Beside those counts, a second search from 40 new starts, with another learned potential, offered DFT no further path. Paths that begin after some other reaction were refused.", "zero_point_terms": "They are harmonic, from the vibrations of 14 atoms at and around the reacting bonds, with all the others held."}, "known_errors": ["Where 17 saddles from the same search were set against experiments, mostly for small molecules on silicon and metals, r²SCAN+rVV10's energy from the gas was off by 0.38 eV on average (70% of their mean size), and too low in 16. Against seven measured activation energies of eliminations from silanes, halodisilanes and germanes in the gas, r²SCAN+rVV10 with zero-point terms was off by 0.18 eV on average (8%), and missed our mark on the changes between like reactions (0.28 eV off, or about 100% of their mean size). On those molecules ωB97M-V (7%) and CCSD(T) (5%) met our marks. The highest step of one atom's removal didn't predict the measured activation energies of eight whole etches of Si and SiO₂, and missed our mark. Three of those, all by halogens or their atoms, had a stage for which no path to a stable product was found, and the other five were off by 0.8 eV on average (about 80%).", "In a random 44 steps with a whole barrier, a harder search from another seed moved that by a mean 0.04 eV (3%), and lowered no highest saddle by over 0.05 eV, but in two it found only a barrier 0.3 or 0.5 eV (5 or 48%) higher. Of eight with a partial or stray path, it lowered one by 1.05 eV (75% of those barriers' mean). Of 11 with no barrier, it gave a saddle in one. ", "Energies are electronic ones, extrapolated to no smearing, with no zero-point, thermal or entropy terms and no spin–orbit coupling. They hold for this slab and coverage, and the slab's size wasn't varied for this case.", "Only this bond was searched, so the etchant may react more easily at another. "], "doubts": ["This is the flat monohydride, whereas a wafer that was last cleaned in HF is rougher and richer in H.", "Some of these results are doubtful; see the notes after them."], "reacting_bonds": {"mechanism_searched": "A search for the cleavage of just this bond found no path from the whole etchant and surface. So this one asked only for one F–F bond's parting beside it, and the equation tells what followed.", "how_the_search_began": "side on", "bonds_to_break": ["F81–F82"], "pairs_that_the_search_drew_together": ["Ge49–F81", "Si48–F82"], "bonds_free_to_break_or_stay": ["Ge49–Si48"]}, "outcome": "No barrier was found along this path. DFT followed it downhill to the reacted state. It starts 0.06 eV below the reactants apart, with the gas's nearest atom 2.9 Å from one of the surface's.", "values": [{"quantity": "barrier from the path's start to its end", "definition": "No saddle was found, in r²SCAN+rVV10. The other methods didn't test that.", "eV": {"r²SCAN+rVV10": 0.0}}, {"quantity": "reaction energy", "definition": "The energy of the path's end less that of the reactants apart. It's negative where the step releases energy. The product is the minimum in which this path ends, and may not be the lowest.", "eV": {"r²SCAN+rVV10": -5.61, "HSE06-D3(BJ)": -5.35, "rev-vdW-DF2": -5.4, "RPBE": -4.67, "ωB97M-V": -5.72}, "agreement": "The slab's 4 methods with dispersion agree on the sign, and span 0.37 eV, or 7% of r²SCAN+rVV10's value. RPBE, without dispersion, has the same sign as r²SCAN+rVV10.", "zero_point_term_to_add_eV": {"r²SCAN+rVV10": 0.04}}], "states": {"about": "All of these are r²SCAN+rVV10's, unless a key names another method. An atom's number is its place in the cell, and a bonded neighbour is any atom within about 1.3 times the sum of the covalent radii, which at a saddle can be a mere contact. Energies count from the surface before the step, with any arriving gas far away. Stiff vibrations are the harmonic ones above 1300 cm⁻¹, of the atoms around the reacting bonds alone. Bader's charges are left out where their basins were doubtful, and on a slab with covalent bonds between like atoms, where their signs can mislead. Löwdin's are on another scale, and are too positive by the electrons that their orbitals miss, as their mean shows. A slab's gap and edges are those of the whole thin slab at its k-points, surface states and underside included, so they aren't the material's own. Those points omit Γ, so they can overstate even the slab's gap, and serve only to compare states. Where a molecule has no bound empty level, its LUMO is a state of its box. The dipole is the whole cell's, and is positive where its positive end is on top.", "in_order": [{"state": "the surface before the step", "is": "a minimum", "lengths_Å": {"Ge49–Si48": 2.39}, "stiff_vibrations_per_cm": [2065, 2158, 2160], "bonded_neighbours_Å": {"Si48": "Si36 2.35, Si56 2.35, Si33 2.38, Ge49 2.39", "Ge49": "H73 1.54, Si48 2.39, Si41 2.39, Si52 2.45"}, "loewdin_charges_e": {"Si48": 0.04, "Ge49": 0.03, "mean of all atoms": 0.04}, "gap_eV": {"r²SCAN+rVV10": 1.7, "HSE06-D3(BJ)": 2.12}, "band_edges_from_the_vacuum_eV": {"r²SCAN+rVV10": {"highest_filled": -5.23, "lowest_empty": -3.53}, "HSE06-D3(BJ)": {"highest_filled": -5.47, "lowest_empty": -3.34}}, "dipole_e_Å": 0.04}, {"state": "the arriving gas", "is": "a molecule of F₂", "lengths_Å": {"F81–F82": 1.4}, "bonded_neighbours_Å": {"F81": "F82 1.40", "F82": "F81 1.40"}, "loewdin_charges_e": {"F81": 0.02, "F82": 0.02, "mean of all atoms": 0.02}, "homo_lumo_gap_eV": {"r²SCAN+rVV10": 4.73, "HSE06-D3(BJ)": 7.19}}, {"state": "the path's start", "is": "no minimum, but the point from which DFT's free relaxation began, as the potential's search placed it", "energy_eV": -0.06, "lengths_Å": {"F81–F82": 1.4, "Ge49–F81": 4.48, "Si48–F82": 5.27, "Ge49–Si48": 2.39}}, {"state": "the path's end", "is": "a minimum", "energy_eV": -5.61, "lengths_Å": {"F81–F82": 2.68, "Ge49–F81": 4.82, "Si48–F82": 1.7, "Ge49–Si48": 2.39}, "stiff_vibrations_per_cm": [2046, 2143, 2157], "bonded_neighbours_Å": {"Si48": "F82 1.70, Si56 2.35, Si33 2.39, Si36 2.62, Ge49 2.39", "Ge49": "H73 1.54, Si48 2.39, Si41 2.39, Si52 2.42", "F81": "Si54 1.74, Si45 1.84", "F82": "Si48 1.70"}, "loewdin_charges_e": {"Si48": 0.55, "Ge49": 0.01, "F81": -0.39, "F82": -0.54, "mean of all atoms": 0.04}, "gap_eV": {"r²SCAN+rVV10": 1.28, "HSE06-D3(BJ)": 1.7}, "dipole_e_Å": 0.02, "other_bonds_since_the_reactants": "Si45–F81 and Si54–F81 formed, and Si45–Si54 parted"}]}, "structures": {"about": "Positions in Å of the reacting groups and the atoms that hold them, with the vacuum along +z. The minima and saddles are r²SCAN+rVV10's. The slab is periodic in its plane, so two bonded atoms may be printed a cell apart.", "the path's start": "Si33 0.00 5.44 12.49; Si36 2.72 2.72 12.24; Si41 4.17 6.74 13.72; Si45 -1.44 6.87 13.73; Si48 1.42 3.99 13.72; Ge49 3.22 4.93 14.98; Si52 4.95 3.20 14.95; Si54 -0.51 8.66 14.95; Si56 0.50 2.21 14.95; H73 2.83 5.33 16.41; F81 0.35 6.08 18.23; F82 1.33 5.28 18.84", "the path's end": "Si33 0.04 5.36 12.44; Si36 2.58 2.87 12.39; Si41 4.17 6.70 13.73; Si45 -1.61 6.63 13.53; Si48 1.20 4.20 14.18; Ge49 3.31 4.92 15.07; Si52 4.96 3.15 14.96; Si54 -0.33 9.15 15.20; Si56 0.50 2.13 15.03; H73 3.18 5.41 16.53; F81 -0.77 7.49 14.92; F82 0.31 5.07 15.34"}, "notes_on_the_results": {"doubts": ["By the path's end, Si45–Si54 parted too. The search didn't ask for that, and the energies include it."]}, "run_times": ["r²SCAN+rVV10 relaxation, with the learned potential PET-MAD choosing the steps, 6 runs (80 to 82 atoms): 27 to 76 s each on 16 vCPUs (AMD EPYC, AMD EPYC 9755, Intel Xeon).", "r²SCAN+rVV10 single point, with a search for lower electronic states, 8 runs (80 to 82 atoms): 51 to 215 s each on 16 vCPUs (AMD EPYC, Intel Xeon, Intel Xeon Platinum 8488C).", "search for the step's paths with the learned potential PET-MAD and D3(BJ), 2 runs (82 atoms): 285 to 3,754 s each on 16 vCPUs (AMD EPYC).", "starts for a second search with the learned potential PET-MAD and D3(BJ), 2 runs (82 atoms): 161 to 229 s each on 8 vCPUs (AMD EPYC, Intel Xeon).", "searches for saddles and their ends with a learned potential, and not DFT, 2 runs (82 atoms): 84 to 292 s each on one shared H100.", "search for the lowest product with the learned potential PET-MAD and D3(BJ) (82 atoms): 132 s on 16 vCPUs (AMD EPYC).", "r²SCAN+rVV10 relaxation of a molecule in the DFT code, with the learned potential PET-MAD choosing the steps (2 atoms): 16 s on 8 vCPUs (AMD EPYC).", "r²SCAN+rVV10 single point of a molecule in the DFT code, with a search for lower electronic states (2 atoms): 18 s on 8 vCPUs (AMD EPYC).", "rev-vdW-DF2 single point of a molecule in the DFT code, with a search for lower electronic states (2 atoms): 8 s on 8 vCPUs (AMD EPYC).", "RPBE single point of a molecule in the DFT code, with a search for lower electronic states (2 atoms): 5 s on 8 vCPUs (AMD EPYC).", "HSE06-D3(BJ) single point of a molecule in the DFT code, with a search for lower electronic states (2 atoms): 14 s on 8 vCPUs (AMD EPYC).", "ωB97M-V single point of a molecule in the DFT code, with a search for lower electronic states (2 atoms): 33 s on 8 vCPUs (AMD EPYC).", "rev-vdW-DF2 single point, with a search for lower electronic states, 5 runs (80 to 82 atoms): 28 to 59 s each on 16 vCPUs (AMD EPYC, Intel Xeon, Intel Xeon 6975P-C).", "RPBE single point, with a search for lower electronic states, 5 runs (80 to 82 atoms): 27 to 77 s each on 16 vCPUs (AMD EPYC, AMD EPYC 9755, Intel Xeon).", "HSE06-D3(BJ) single point, with a search for lower electronic states, 3 runs (80 to 82 atoms): 13 to 18 s each on one H200.", "ωB97M-V single point, with a search for lower electronic states, 3 runs (80 to 82 atoms): 32 to 36 s each on one H200.", "r²SCAN+rVV10 force constants by finite differences in the DFT code, 4 runs (80 to 82 atoms): 870 to 1,267 s each on 16 vCPUs (AMD EPYC 9755, Intel Xeon 6975P-C).", "r²SCAN+rVV10 force constants by finite differences in the DFT code (2 atoms): 20 s on 8 vCPUs (AMD EPYC).", "r²SCAN+rVV10 search for saddles and their ends in the DFT code, with the learned potential PET-MAD choosing the steps (82 atoms): 329 s on 16 vCPUs (AMD EPYC).", "HSE06-D3(BJ) single point, with a search for lower electronic states (82 atoms): 226 s on 16 vCPUs (AMD EPYC).", "ωB97M-V single point, with a search for lower electronic states (82 atoms): 840 s on 16 vCPUs (AMD EPYC).", "search for open lines to the bond with the learned potential PET-MAD and D3(BJ) (82 atoms): 390 s on 16 vCPUs (AMD EPYC).", "r²SCAN+rVV10 search for a direct attack in the DFT code, with the learned potential PET-MAD choosing the steps (82 atoms): 524 s on 16 vCPUs (Intel Xeon).", "search for an intact product with the learned potential PET-MAD and D3(BJ) (82 atoms): 338 s on 16 vCPUs (AMD EPYC).", "HSE06-D3(BJ) single point, with a search for lower electronic states (82 atoms): 15 s on one H100.", "ωB97M-V single point, with a search for lower electronic states (82 atoms): 33 s on one H100."]}